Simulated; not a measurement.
{"material": "amorphous SiO₂/largely crystalline HfO₂ with an oxide layer of 75% Ba and 25% Ga", "family": "dipole layers between amorphous silica and largely crystalline hafnia", "design": {"dopant": "Ba", "codopant": "Ga", "share": 25}, "added_cations_1e14_per_cm2": {"Ba": 5.44, "Ga": 1.81}, "method": "Learned potentials made this structure. NEP89 quenched the two films, and PET-MAD relaxed them, and then, with every mass set to 25 u, melted the middle of the stack at 5000 K, held it at 3200 K for 4.5 ps, cooled it to 1400 K in 9 ps and then to 100 K, and relaxed it. r²SCAN at 500 eV (PAW, Γ point, dipole correction) then relaxed it for up to 12 steps, towards 0.12 eV/Å. Atoms tagged 0 stayed where the potentials put them, and those tagged 2 moved as one body. The undoped stacks' and crystalline oxides' values were calculated beforehand in the DFT code, with the same PAW files. A threshold shift is the vacuum step of a blank, which is the same stack with a layer of HfO₂, less this stack's.", "check_against_measurements": "This method missed its check: for six elements, differences between mean shifts were 0.32 V off, where 0.25 was allowed and predicting no change gives 0.44. That supports a large change's direction, and not its size. The other quantities are unchecked. No measured shift was compared for Ba. No measured shift was compared for Ga.", "limits": "There is no silicon channel, gate metal or fixed charge, and the layer was put at the interface by hand. The potentials have no explicit long-range electrostatics. PET-MAD's energies favour large dipoles more than r²SCAN's do, so it probably exaggerates differences between layers. The slab's free faces can set its gap. The melt's height is fixed by an assumed volume for each oxide, which the added thickness mostly repeats.", "note": "This is one small glass. Its step scatters from glass to glass by 0.6 to 1.2 V, depending on the layer, so only the mean of many is a prediction. A state's shares are as the DFT code divides it among the atoms, and another division would give other shares.", "zero_of_the_shifts": "The blank only adds HfO₂ to HfO₂, which should shift nothing, yet its vacuum step lies 0.26 ± 0.05 V from that of the stack with no layer, for an unknown cause. So the zero of these shifts is unsure by about that much, and those from the blank were mostly more negative than the measured ones.", "threshold_shift_of_all_cells_V": {"mean": -0.986, "standard_error": 0.088, "cells": 128, "mean_from_the_stack_with_no_layer": -0.721}, "r2SCAN": {"vacuum_step_hafnia_less_silica_eV": -0.948, "slab_gap_eV": 3.661, "highest_filled_state_shares": {"O": 0.95, "Si": 0.0, "Hf": 0.05, "Ga": 0.0, "Ba": 0.01}, "lowest_empty_state_shares": {"O": 0.54, "Si": 0.03, "Hf": 0.25, "Ga": 0.1, "Ba": 0.08}, "threshold_shift_V": -0.002, "largest_force_left_eV_per_angstrom": 0.106, "dopants": {"Ba": {"effective_coordination_number": 5.2, "oxygen_bond_angstrom": 2.698, "share_of_its_oxygens_on_Si": 0.47, "share_of_its_oxygens_on_Hf": 0.6}, "Ga": {"effective_coordination_number": 3.8, "oxygen_bond_angstrom": 1.852, "share_of_its_oxygens_on_Si": 0.25, "share_of_its_oxygens_on_Hf": 0.75}}, "Si_O_Si_bridges": 43, "oxygens_on_one_Si": 10, "O_O_bonds": 0}, "structure_from_the_learned_potentials": {"cell_angstrom": [10.5, 10.5, 29.0], "elements": "O O O O Si O O Si O O O Si O O Si O O Si O O O O O O O O O O Si O Si O Si O O Si O Si O O O O Si O Si O O Si O O Si Si Si O O Si O O O O O Si Si O Si Si O Si Si Si O O O O O O O O O O Hf Hf Hf Hf Hf O Hf O O Hf Hf O O O O O O O O Hf O O O Hf Hf O Hf O O Hf Hf O Hf O O Hf O O O O O O Hf O O Hf Hf Hf O O Hf Hf Hf O Hf O O O O O O O O O O O Ga O O O Ba Ba Ba O O Ba O Ga Ba Ba O", "tags": "01000010101100001000110010110110011101110110101010101000111111100011011021212121222121112212122222112212122111122221211112211211211122221111122111111111111111111", "positions_angstrom": [[1.927, 1.31, 7.416], [0.638, 6.489, 11.962], [3.949, 4.829, 5.645], [0.362, 1.265, 5.295], [1.901, 1.433, 5.783], [4.692, 8.739, 5.161], [8.394, 6.155, 11.677], [2.369, 4.428, 5.775], [1.29, 8.982, 11.47], [0.579, 6.617, 7.218], [9.638, 10.477, 10.901], [7.173, 6.097, 10.63], [9.398, 4.539, 6.996], [5.057, 4.369, 7.845], [8.849, 8.543, 5.84], [2.846, 0.21, 5.268], [4.098, 2.993, 14.033], [0.757, 1.27, 8.532], [10.086, 7.746, 5.119], [2.122, 8.178, 5.64], [9.572, 7.595, 13.637], [9.786, 3.594, 11.336], [7.41, 8.107, 5.208], [7.438, 3.297, 8.221], [5.251, 2.555, 9.717], [5.612, 6.641, 6.454], [4.776, 7.914, 9.268], [2.231, 7.969, 13.648], [5.364, 5.053, 6.414], [1.942, 4.079, 11.192], [5.434, 1.11, 10.496], [6.166, 9.104, 7.279], [8.04, 3.655, 6.744], [4.651, 1.477, 11.91], [0.145, 4.986, 9.324], [8.594, 8.056, 8.98], [9.86, 1.13, 7.728], [0.286, 9.467, 10.3], [5.065, 0.052, 9.323], [0.731, 2.455, 9.553], [2.357, 2.89, 5.221], [10.046, 8.16, 9.701], [9.253, 3.44, 12.847], [6.804, 4.389, 5.933], [4.483, 1.455, 13.6], [1.598, 4.3, 7.23], [4.888, 9.221, 11.651], [5.981, 8.136, 5.971], [7.878, 9.917, 12.602], [1.528, 5.65, 5.02], [8.028, 10.19, 11.007], [9.491, 1.085, 6.14], [6.075, 3.712, 8.951], [8.904, 10.156, 5.689], [3.611, 9.394, 7.467], [0.962, 7.053, 5.701], [7.043, 0.976, 10.823], [3.246, 7.095, 11.345], [7.762, 6.694, 9.24], [1.1, 10.352, 9.262], [6.513, 4.672, 10.204], [9.674, 6.32, 12.681], [4.663, 7.876, 10.884], [8.875, 8.168, 7.414], [4.966, 9.235, 8.358], [0.256, 5.11, 7.734], [5.861, 6.792, 11.334], [0.611, 3.83, 10.41], [3.306, 9.262, 5.867], [1.861, 7.57, 12.163], [7.682, 9.15, 9.812], [8.444, 2.309, 5.92], [2.572, 6.521, 23.918], [2.61, 0.168, 20.436], [2.568, 1.272, 23.921], [4.003, 0.531, 18.232], [6.069, 8.961, 23.977], [9.344, 10.485, 20.346], [4.316, 1.312, 21.967], [6.046, 5.312, 20.386], [9.57, 5.15, 22.446], [4.32, 2.565, 23.551], [0.821, 7.814, 23.548], [7.846, 1.163, 13.613], [7.818, 7.814, 23.548], [0.6, 0.859, 17.684], [1.03, 7.441, 19.836], [9.245, 7.547, 19.895], [7.819, 1.314, 21.966], [0.82, 2.564, 23.549], [0.642, 3.855, 19.805], [2.57, 8.962, 23.98], [5.035, 8.391, 16.621], [0.821, 4.035, 22.16], [0.816, 1.313, 21.965], [2.57, 3.713, 23.978], [9.568, 6.518, 23.919], [7.817, 6.564, 21.964], [6.42, 7.73, 19.643], [6.068, 6.698, 16.682], [6.068, 6.521, 23.918], [9.57, 3.71, 23.972], [8.482, 0.108, 15.216], [2.572, 10.4, 22.452], [9.454, 10.48, 17.103], [6.069, 1.272, 23.921], [6.069, 5.15, 22.448], [9.541, 5.046, 20.333], [2.978, 7.948, 19.922], [7.839, 6.022, 19.717], [4.012, 1.642, 19.751], [7.819, 9.287, 22.161], [6.07, 10.401, 22.451], [9.57, 8.958, 23.972], [6.07, 3.712, 23.975], [7.949, 9.079, 19.75], [4.317, 6.562, 21.962], [8.135, 9.186, 17.825], [1.377, 6.758, 18.041], [5.912, 2.484, 19.644], [7.632, 5.902, 17.774], [4.319, 4.035, 22.161], [4.319, 7.812, 23.548], [2.177, 2.519, 19.642], [2.485, 5.222, 15.848], [7.82, 2.565, 23.549], [0.792, 0.72, 19.699], [7.713, 1.741, 19.858], [4.32, 9.285, 22.162], [2.319, 5.248, 20.179], [2.712, 4.924, 17.81], [4.618, 6.862, 19.91], [9.571, 10.4, 22.449], [0.823, 9.286, 22.162], [2.57, 5.15, 22.448], [7.819, 4.037, 22.16], [6.529, 0.012, 20.23], [8.13, 1.312, 17.961], [3.928, 3.452, 17.211], [0.778, 4.217, 17.918], [3.481, 0.339, 14.134], [9.57, 1.268, 23.921], [0.819, 6.561, 21.964], [4.425, 6.128, 18.091], [7.297, 7.624, 15.325], [5.301, 5.514, 15.295], [8.737, 8.592, 14.954], [5.961, 1.112, 14.232], [9.651, 4.899, 13.556], [9.819, 2.379, 19.894], [10.363, 5.939, 16.162], [4.18, 4.363, 11.806], [5.962, 0.355, 16.882], [9.788, 2.074, 13.593], [0.707, 9.246, 19.119], [2.6, 9.061, 17.318], [10.29, 8.953, 15.932], [4.043, 4.176, 15.51], [1.043, 10.393, 13.816], [4.828, 8.332, 14.026], [7.666, 3.086, 12.922]]}, "structure_after_r2SCAN": {"cell_angstrom": [10.5, 10.5, 29.0], "elements": "O O O O Si O O Si O O O Si O O Si O O Si O O O O O O O O O O Si O Si O Si O O Si O Si O O O O Si O Si O O Si O O Si Si Si O O Si O O O O O Si Si O Si Si O Si Si Si O O O O O O O O O O Hf Hf Hf Hf Hf O Hf O O Hf Hf O O O O O O O O Hf O O O Hf Hf O Hf O O Hf Hf O Hf O O Hf O O O O O O Hf O O Hf Hf Hf O O Hf Hf Hf O Hf O O O O O O O O O O O Ga O O O Ba Ba Ba O O Ba O Ga Ba Ba O", "tags": "01000010101100001000110010110110011101110110101010101000111111100011011021212121222121112212122222112212122111122221211112211211211122221111122111111111111111111", "positions_angstrom": [[1.927, 1.31, 7.416], [0.675, 6.448, 12.035], [3.949, 4.829, 5.645], [0.362, 1.265, 5.295], [1.901, 1.433, 5.783], [4.692, 8.739, 5.161], [8.438, 6.032, 11.644], [2.369, 4.428, 5.775], [1.283, 8.957, 11.495], [0.579, 6.617, 7.218], [9.641, 10.484, 10.902], [7.198, 6.078, 10.626], [9.398, 4.539, 6.996], [5.057, 4.369, 7.845], [8.849, 8.543, 5.84], [2.846, 0.21, 5.268], [3.991, 2.952, 13.943], [0.757, 1.27, 8.532], [10.086, 7.746, 5.119], [2.122, 8.178, 5.64], [9.444, 7.643, 13.475], [9.872, 3.534, 11.441], [7.41, 8.107, 5.208], [7.438, 3.297, 8.221], [5.22, 2.567, 9.682], [5.612, 6.641, 6.454], [4.796, 7.926, 9.288], [2.305, 7.953, 13.652], [5.364, 5.053, 6.414], [1.989, 4.09, 11.124], [5.441, 1.128, 10.449], [6.166, 9.104, 7.279], [8.04, 3.655, 6.744], [4.672, 1.463, 11.868], [0.121, 4.961, 9.326], [8.604, 8.064, 8.986], [9.86, 1.13, 7.728], [0.293, 9.468, 10.322], [5.041, 0.055, 9.307], [0.712, 2.449, 9.552], [2.357, 2.89, 5.221], [10.056, 8.165, 9.704], [9.279, 3.378, 12.934], [6.804, 4.389, 5.933], [4.439, 1.428, 13.532], [1.598, 4.3, 7.23], [4.908, 9.204, 11.694], [5.981, 8.136, 5.971], [7.805, 10.001, 12.546], [1.528, 5.65, 5.02], [8.024, 10.251, 10.957], [9.491, 1.085, 6.14], [6.073, 3.712, 8.946], [8.904, 10.156, 5.689], [3.611, 9.394, 7.467], [0.962, 7.053, 5.701], [7.06, 1.024, 10.676], [3.262, 7.089, 11.332], [7.774, 6.7, 9.243], [1.102, 10.353, 9.272], [6.509, 4.669, 10.192], [9.682, 6.266, 12.689], [4.693, 7.871, 10.912], [8.875, 8.168, 7.414], [4.966, 9.235, 8.358], [0.256, 5.11, 7.734], [5.903, 6.79, 11.341], [0.621, 3.817, 10.42], [3.306, 9.262, 5.867], [1.891, 7.552, 12.176], [7.694, 9.173, 9.787], [8.444, 2.309, 5.92], [2.448, 5.791, 24.105], [2.519, -0.536, 20.594], [2.444, 0.542, 24.108], [3.935, 0.145, 18.325], [5.946, 8.231, 24.164], [9.184, 9.835, 20.523], [4.193, 0.581, 22.154], [5.923, 4.641, 20.548], [9.447, 4.42, 22.634], [4.196, 1.834, 23.738], [0.697, 7.083, 23.736], [7.834, 1.087, 13.731], [7.695, 7.084, 23.735], [0.389, 0.258, 17.922], [0.893, 6.811, 20.085], [9.084, 6.932, 20.1], [7.695, 0.584, 22.153], [0.696, 1.833, 23.736], [0.533, 3.222, 19.909], [2.447, 8.232, 24.167], [5.02, 8.036, 16.677], [0.698, 3.305, 22.348], [0.692, 0.582, 22.152], [2.447, 2.982, 24.165], [9.445, 5.788, 24.106], [7.693, 5.833, 22.151], [6.28, 7.089, 19.855], [5.992, 6.384, 16.739], [5.944, 5.79, 24.106], [9.446, 2.979, 24.159], [8.356, -0.162, 15.266], [2.449, 9.67, 22.639], [9.221, 10.045, 17.213], [5.946, 0.541, 24.108], [5.946, 4.42, 22.635], [9.421, 4.403, 20.488], [2.856, 7.243, 20.207], [7.716, 5.399, 19.898], [3.843, 0.958, 20.029], [7.696, 8.556, 22.348], [5.946, 9.67, 22.638], [9.447, 8.228, 24.159], [5.947, 2.982, 24.162], [7.789, 8.466, 19.86], [4.194, 5.831, 22.149], [8.162, 8.587, 17.972], [1.208, 6.221, 18.228], [5.756, 1.86, 19.806], [7.487, 5.388, 17.931], [4.196, 3.304, 22.348], [4.196, 7.082, 23.736], [2.02, 1.826, 19.866], [2.232, 4.988, 15.905], [7.697, 1.834, 23.736], [0.63, 0.067, 19.918], [7.57, 1.105, 20.09], [4.196, 8.554, 22.349], [2.179, 4.571, 20.314], [2.49, 4.549, 17.824], [4.503, 6.165, 20.089], [9.448, 9.67, 22.636], [0.7, 8.556, 22.349], [2.447, 4.419, 22.636], [7.696, 3.306, 22.347], [6.383, -0.632, 20.448], [7.89, 0.802, 18.146], [3.805, 3.175, 17.042], [0.664, 3.636, 18.024], [3.435, 0.318, 14.068], [9.446, 0.538, 24.108], [0.695, 5.831, 22.151], [4.244, 5.716, 18.182], [7.408, 7.142, 15.461], [5.156, 5.332, 15.294], [8.666, 8.319, 14.979], [5.904, 1.11, 14.228], [9.634, 4.875, 13.621], [9.675, 1.749, 20.097], [9.922, 5.626, 16.495], [4.207, 4.399, 11.793], [5.577, 1.306, 17.017], [9.784, 2.015, 13.733], [0.642, 8.603, 19.416], [2.673, 8.514, 17.68], [10.175, 8.626, 15.995], [3.808, 4.096, 15.425], [0.992, 10.223, 14.0], [4.881, 8.49, 14.158], [7.693, 3.006, 12.984]]}, "run_times": ["melt and quench of 2 cells with the learned potential PET-MAD, 64 runs (161 atoms): 2,061 to 5,702 s each on 4 vCPUs (AMD EPYC, Intel Xeon).", "r²SCAN relaxation, 128 runs (161 atoms): 118 to 1,322 s each on 16 vCPUs (AMD EPYC, Intel Xeon).", "HSE06 single point, 4 runs (161 atoms): 533 to 965 s each on 16 vCPUs (AMD EPYC, Intel Xeon)."]}